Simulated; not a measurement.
{"formula": "YAg2", "space_group": "I4/mmm", "property": "relaxed structure and ground state", "method": {"name": "PBE+D3", "program": "dft", "in_general": "The crystal is relaxed with density functional theory in a plane-wave PAW code, using PBE+D3, with spin. That is PBE, a GGA functional, with the D3(BJ) correction for dispersion forces. DFT starts from a learned potential's guess (PET-MAD or PET-OMat) where that lies near the starting structure, and from the starting structure too where the guess goes far. A few collinear magnetic orders are tried wherever a moment survives, and the relaxation keeps the starting symmetry unless such an order lowers it. All this is at 0 K, for perfectly ordered crystals, without zero-point energy, spin–orbit coupling or a Hubbard U."}, "values": {"volume_Å3_per_atom": 20.7, "density_g_per_cm3": 8.15, "formation_energy_eV_per_atom": -0.337, "band_gap_eV": 0.0, "magnetic_order": "none"}, "structure": {"cell": {"a": 3.682, "c": 9.161}, "sites": [["Y", "2a", 0, 0, 0], ["Ag", "4e", 0, 0, 0.3296]], "relaxed_in": "PBE+D3", "starting_structure": "a calculated one from the Materials Project", "before_relaxation": {"space_group": "I4/mmm", "cell": {"a": 3.72, "c": 9.217}, "sites": [["Y", "2a", 0, 0, 0], ["Ag", "4e", 0, 0, 0.3293]]}}, "notes_on_the_results": {"notes": ["Relaxed YAg₂: space group I4/mmm, 3 atoms in the primitive cell, 20.70 Å³ per atom, 8.15 g/cm³", "Neighbours: Y has 10 Ag (2 at 3.02 and 8 at 3.04 Å) and 4 Y at 3.68 Å. Ag has 5 Ag (4 at 2.98 and 1 at 3.12 Å) and 5 Y (1 at 3.02 and 4 at 3.04 Å).", "Formation energy: −0.337 eV per atom, from hcp Y (space group P6_3/mmc) and fcc Ag (space group Fm-3m).", "Magnetism: no moments. No lower state came from starting with parallel spins.", "Band gap (PBE+D3): none, so it is a metal. The density of states at the Fermi level, averaged over about 0.1 eV, is 0.41 per eV per atom."]}, "run_times": {"this_calculation": ["PBE+D3 single point, 4 runs (3 atoms): from 4 s (147 k-points, spin-polarised) to 4 s (512 k-points, spin-polarised, light settings) on 4 vCPUs (AMD EPYC), summing to 16 s.", "PBE+D3 relaxation, 2 runs (3 atoms): 6 s (576 k-points, 6 steps) and 11 s (3,888 k-points, 4 steps) on 4 vCPUs (AMD EPYC).", "PBE+D3 single point with band energies (3 atoms, 864 k-points, bands at 336 k-points): 7 s on 4 vCPUs (AMD EPYC).", "s-dftd3, D3 dispersion energies at several volumes (3 atoms): 1 s on 4 vCPUs (AMD EPYC).", "Together these used 2.7 vCPU-minutes."]}}